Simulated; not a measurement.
{"material": "amorphous Zr₀.₈Ta₀.₂O₂.₁ on Si", "family": "amorphous insulators on silicon, germanium and other cubic channels", "design": {"channel": "Si", "host": "Zr", "guest": "Ta", "share": 0.2, "nitrogen": 0}, "what": "one periodic stack of amorphous Zr₀.₈Ta₀.₂O₂.₁ and Si(001), with two interfaces", "formula": "Ta8Zr32O100Si88", "method": "A stack is periodic, with two abrupt interfaces on Si(001), and has no native oxide, interlayer, hydrogen or fixed charge. The insulator has just enough extra anions to take the electrons of the faces' cut bonds. The insulator was melted and quenched between the faces by the learned potential PET-MAD, with every mass set to 25 u, under restraints that keep the channel whole, its back bonds free of anions, the anions apart and the film unpolarised. Then r²SCAN relaxed it for up to about eight steps at one k-point, with the channel's inner planes held, and lined up the two sides by the potentials at their atoms. The insulator's edges are medians over 6 cells of the glass alone, which PET-MAD quenched and r²SCAN relaxed. They are from PBE0 with 1/ε∞ of exact exchange, in one snapshot of PET-MAD's zero-point and 300 K vibrations. The channel's edges are HSE06's at r²SCAN's lattice, with the valence edge raised as spin–orbit coupling raises r²SCAN's. The code is our DFT code, but for the channel's lattice and spin–orbit shift and the glass's ε∞, which are VASP's.", "check_against_measurements": {"summary": "This method failed its check, against internal photoemission from one group on 12 channels and photoemission from seven groups on silicon. Between channels, a change in the insulator's conduction edge over the channel's valence edge was 0.68 eV off (root mean square), where 0.5 was allowed and predicting no change gives 0.70. A change of insulator was 0.69 eV off for electrons, against 0.64, and 0.87 for holes, against 0.92. Without silica, both were about twice as far off as predicting no change. Against internal photoemission, the conduction edges of insulators other than silica lay 0.5 eV too low on silicon, on average, and 0.5 eV too high on germanium. Barriers for holes were 0.7 eV too high on average, and Al₂O₃'s and HfO₂'s on silicon 0.9 to 2.3 eV too high. Nine of the alloy channels weren't compared, SiGe among them. The channel's gap, which the barrier for electrons subtracts, is unchecked, as are the density, the permittivity and the bonds.", "properties": {}}, "caveats": ["The potential feels no long-range field, and it sets where the ions near the interface end up, and so the interface's dipole. Melting eight pairs again in r²SCAN moved their mean barriers by up to 0.7 eV, and the standard errors leave that out.", "A stack has a gap if r²SCAN gives it over 0.3 eV at its one k-point. The others are averaged in, and the mean is unsound if they are the majority.", "By our own rule, a cell is partly crystallised if its cations' strongest Bragg peak is over half a perfect crystal's. Glassy ones have 0.15 to 0.4 of it, and some lie between.", "The hybrid's gaps of these glasses can miss those of real films by about 2 eV either way. Silica's is 9.9 eV against a measured 8.9 (Afanas'ev and Stesmans, 2000)."], "why_null": "On silicon, melts by this potential put the conduction edges of Al₂O₃, AlN and ZrO₂ 0.9 to 1.7 eV below those from internal photoemission, so such melts' barriers are left null where the cations are mostly Al or mostly Zr.", "against_photoemission": "This very pair wasn't compared. In the check's ZrO₂ on Si, the insulator's conduction edge over the channel's valence edge is 0.57 eV below the median of 3 series of measurements (whose values span 1.0 eV), and the barrier for holes is 0.30 eV above the median of 3 series of measurements (whose values span 0.6 eV). This design may miss by another amount.", "this_stack": {"electron_barrier_ev": null, "hole_barrier_ev": null, "r2scan_gap_at_one_k_point_ev": 0.98}, "mean_of_all_stacks": {"electron_barrier_ev": null, "hole_barrier_ev": null, "percent_with_a_gap": 100.0}, "partly_crystallised": false, "strongest_bragg_peak_of_the_cations": 0.219, "mean_atom_of_the_channel_faces": {"bonds_to_insulator_anions": 2.0, "bonds_to_insulator_cations": 0.0, "bonds_along_the_face": 0.0, "share_with_under_four_bonds": 0.0}, "largest_force_left_ev_angstrom": 0.048, "quench_ps": 14.1, "structure_from_learned_potential": {"lattice_angstrom": [[10.88, 0.0, 0.0], [0.0, 10.88, 0.0], [0.0, 0.0, 32.024]], "sites_fractional": [["Si", 0.0199, 0.0275, 0.4329], ["Si", 0.2368, 0.228, 0.423], ["Si", 1.0, 0.4562, 0.4284], ["Si", 0.2747, 0.7784, 0.4347], ["Si", 0.4775, 0.9868, 0.4226], ["Si", 0.7702, 0.2742, 0.4241], ["Si", 0.5253, 0.5092, 0.4253], ["Si", 0.7261, 0.7209, 0.4267], ["Si", 0.1297, 0.3667, 0.3795], ["Si", 0.3711, 0.1193, 0.3788], ["Si", 0.124, 0.8753, 0.3895], ["Si", 0.3727, 0.6257, 0.3886], ["Si", 0.6305, 0.3772, 0.3797], ["Si", 0.8735, 0.1197, 0.3861], ["Si", 0.6231, 0.8693, 0.3844], ["Si", 0.8837, 0.6167, 0.3885], ["Si", 0.9961, 0.2441, 0.34], ["Si", 0.2416, 0.9941, 0.34], ["Si", 0.0007, 0.7493, 0.3442], ["Si", 0.2523, 0.5036, 0.3415], ["Si", 0.5003, 0.2497, 0.3397], ["Si", 0.7482, 0.9973, 0.342], ["Si", 0.4962, 0.7465, 0.3415], ["Si", 0.7578, 0.504, 0.34], ["Si", 0.125, 0.125, 0.2973], ["Si", 0.375, 0.375, 0.2973], ["Si", 0.125, 0.625, 0.2973], ["Si", 0.375, 0.875, 0.2973], ["Si", 0.625, 0.125, 0.2973], ["Si", 0.875, 0.375, 0.2973], ["Si", 0.625, 0.625, 0.2973], ["Si", 0.875, 0.875, 0.2973], ["Si", 0.0, 0.0, 0.2548], ["Si", 0.25, 0.25, 0.2548], ["Si", 0.0, 0.5, 0.2548], ["Si", 0.25, 0.75, 0.2548], ["Si", 0.5, 0.0, 0.2548], ["Si", 0.75, 0.25, 0.2548], ["Si", 0.5, 0.5, 0.2548], ["Si", 0.75, 0.75, 0.2548], ["Si", 0.125, 0.375, 0.2123], ["Si", 0.375, 0.125, 0.2123], ["Si", 0.125, 0.875, 0.2123], ["Si", 0.375, 0.625, 0.2123], ["Si", 0.625, 0.375, 0.2123], ["Si", 0.875, 0.125, 0.2123], ["Si", 0.625, 0.875, 0.2123], ["Si", 0.875, 0.625, 0.2123], ["Si", 0.0, 0.25, 0.1699], ["Si", 0.25, 0.0, 0.1699], ["Si", 0.0, 0.75, 0.1699], ["Si", 0.25, 0.5, 0.1699], ["Si", 0.5, 0.25, 0.1699], ["Si", 0.75, 0.0, 0.1699], ["Si", 0.5, 0.75, 0.1699], ["Si", 0.75, 0.5, 0.1699], ["Si", 0.125, 0.125, 0.1274], ["Si", 0.375, 0.375, 0.1274], ["Si", 0.125, 0.625, 0.1274], ["Si", 0.375, 0.875, 0.1274], ["Si", 0.625, 0.125, 0.1274], ["Si", 0.875, 0.375, 0.1274], ["Si", 0.625, 0.625, 0.1274], ["Si", 0.875, 0.875, 0.1274], ["Si", 0.0023, 0.9977, 0.0862], ["Si", 0.2516, 0.2483, 0.0832], ["Si", 0.9981, 0.4989, 0.0838], ["Si", 0.256, 0.7449, 0.0845], ["Si", 0.501, 0.9988, 0.0837], ["Si", 0.7502, 0.2505, 0.0891], ["Si", 0.5022, 0.499, 0.0835], ["Si", 0.7526, 0.7448, 0.0827], ["Si", 0.1246, 0.3735, 0.0415], ["Si", 0.3718, 0.1199, 0.0391], ["Si", 0.1238, 0.8699, 0.0447], ["Si", 0.3827, 0.6222, 0.0388], ["Si", 0.6316, 0.3669, 0.0449], ["Si", 0.872, 0.1263, 0.0493], ["Si", 0.634, 0.8769, 0.041], ["Si", 0.8701, 0.6138, 0.0373], ["Si", 0.983, 0.2492, 0.0047], ["Si", 0.2639, 0.9666, 0.9996], ["Si", 0.0205, 0.7288, 0.0018], ["Si", 0.2278, 0.5199, 0.9994], ["Si", 0.5326, 0.2204, 0.0039], ["Si", 0.7475, 0.0248, 0.0012], ["Si", 0.49, 0.7755, 0.9985], ["Si", 0.7684, 0.4539, 0.9959], ["Zr", 0.8442, 0.4205, 0.7027], ["O", 0.5388, 0.1951, 0.7687], ["O", 0.2617, 0.4664, 0.9541], ["O", 0.3782, 0.8678, 0.6057], ["O", 0.6101, 0.1077, 0.6078], ["Zr", 0.8089, 0.7117, 0.5267], ["O", 0.0812, 0.0875, 0.8881], ["O", 0.4618, 0.6802, 0.6537], ["Zr", 0.8081, 0.3566, 0.5232], ["O", 0.5274, 0.7373, 0.8474], ["Ta", 0.5638, 0.0111, 0.7516], ["O", 0.9402, 0.5537, 0.9302], ["Zr", 0.2363, 0.3659, 0.9035], ["O", 0.2848, 0.7293, 0.8395], ["O", 0.3624, 0.0981, 0.6067], ["O", 0.8741, 0.4528, 0.8505], ["O", 0.915, 0.2643, 0.6848], ["O", 0.0582, 0.3357, 0.9062], ["O", 0.4419, 0.1413, 0.5321], ["O", 0.9821, 0.7971, 0.9583], ["Zr", 0.7607, 0.9921, 0.6032], ["O", 0.9404, 0.0797, 0.5975], ["Ta", 0.8781, 0.9094, 0.7654], ["Zr", 0.5716, 0.3653, 0.913], ["O", 0.3325, 0.3418, 0.5538], ["O", 0.6515, 0.6657, 0.5656], ["O", 0.806, 0.5267, 0.5096], ["O", 0.4288, 0.9413, 0.8851], ["O", 0.2236, 0.7343, 0.4799], ["O", 0.1619, 0.909, 0.5502], ["O", 0.4997, 0.3031, 0.9632], ["O", 0.9361, 0.7636, 0.7389], ["O", 0.529, 0.8414, 0.7737], ["O", 0.3409, 0.4013, 0.7901], ["O", 0.4158, 0.6202, 0.7767], ["Zr", 0.2794, 0.7675, 0.6522], ["O", 0.3769, 0.8723, 0.9913], ["O", 0.4323, 0.463, 0.8851], ["Zr", 0.4869, 0.0057, 0.6475], ["O", 0.7414, 0.0109, 0.7548], ["O", 0.6851, 0.9981, 0.8943], ["O", 0.5009, 0.4458, 0.5997], ["O", 0.3331, 0.9378, 0.6834], ["O", 0.9955, 0.005, 0.7236], ["O", 0.7758, 0.7962, 0.7959], ["O", 0.5775, 0.8901, 0.6996], ["Ta", 0.0741, 0.676, 0.7189], ["O", 0.5476, 0.7537, 0.9522], ["O", 0.7994, 0.8816, 0.5572], ["O", 0.7639, 0.2022, 0.8206], ["O", 0.9827, 0.9637, 0.8086], ["Zr", 0.3537, 0.2068, 0.7851], ["O", 0.3799, 0.0095, 0.7687], ["O", 0.9817, 0.5582, 0.6919], ["O", 0.3928, 0.6571, 0.5576], ["O", 0.6338, 0.1176, 0.9879], ["O", 0.5642, 0.1051, 0.6974], ["Zr", 0.9295, 0.706, 0.8988], ["O", 0.98, 0.0046, 0.4816], ["O", 0.7312, 0.6468, 0.6466], ["O", 0.4952, 0.4211, 0.4645], ["O", 0.2047, 0.3907, 0.715], ["Zr", 0.1665, 0.3388, 0.5146], ["O", 0.1261, 0.1342, 0.4376], ["O", 0.4379, 0.265, 0.6518], ["O", 0.1671, 0.8344, 0.7647], ["O", 0.9869, 0.7052, 0.5377], ["O", 0.6197, 0.6195, 0.4393], ["Zr", 0.1982, 0.9783, 0.7274], ["Zr", 0.0892, 0.1322, 0.8244], ["Ta", 0.5089, 0.774, 0.5726], ["O", 0.4551, 0.4551, 0.7109], ["Ta", 0.6102, 0.7313, 0.6769], ["O", 0.1315, 0.6327, 0.992], ["O", 0.7056, 0.4665, 0.9491], ["O", 0.378, 0.8882, 0.4433], ["Zr", 0.3672, 0.5552, 0.8348], ["O", 0.2623, 0.1993, 0.8444], ["O", 0.2029, 0.9789, 0.952], ["Zr", 0.5197, 0.2476, 0.4868], ["O", 0.5287, 0.0881, 0.455], ["O", 0.8212, 0.9854, 0.6609], ["O", 0.7111, 0.3444, 0.7409], ["O", 0.6452, 0.6525, 0.7274], ["O", 0.1359, 0.5793, 0.7675], ["O", 0.7122, 0.2522, 0.4711], ["O", 0.9832, 0.2607, 0.5257], ["O", 0.1792, 0.5121, 0.5427], ["O", 0.0317, 0.1503, 0.9713], ["Zr", 0.4063, 0.8815, 0.8233], ["Zr", 0.037, 0.4817, 0.8139], ["O", 0.0819, 0.449, 0.4705], ["O", 0.3044, 0.2106, 0.9257], ["Zr", 0.3284, 0.0072, 0.5544], ["Ta", 0.3212, 0.5115, 0.7392], ["Zr", 0.3152, 0.4997, 0.5873], ["O", 0.6864, 0.4005, 0.6656], ["O", 0.3623, 0.2251, 0.7219], ["Zr", 0.482, 0.2507, 0.585], ["O", 0.2554, 0.6382, 0.7011], ["O", 0.1566, 0.1376, 0.673], ["Ta", 0.6518, 0.1278, 0.8573], ["Zr", 0.8886, 0.3905, 0.9105], ["O", 0.2324, 0.9635, 0.8377], ["O", 0.6328, 0.5083, 0.8134], ["Zr", 0.2785, 0.0602, 0.8953], ["O", 0.7568, 0.7423, 0.8926], ["O", 0.2338, 0.3964, 0.6321], ["O", 0.2016, 0.4845, 0.8513], ["O", 0.1809, 0.126, 0.7686], ["Zr", 0.6262, 0.686, 0.7896], ["O", 0.882, 0.3661, 0.4397], ["O", 0.608, 0.8643, 0.6212], ["O", 0.0115, 0.6592, 0.8417], ["O", 0.0325, 0.297, 0.8139], ["O", 0.5168, 0.225, 0.8711], ["Zr", 0.6751, 0.5004, 0.61], ["Zr", 0.9636, 0.0978, 0.6679], ["O", 0.8367, 0.9925, 0.9624], ["Zr", 0.1617, 0.7096, 0.5394], ["O", 0.6181, 0.2993, 0.5402], ["Zr", 0.6001, 0.8304, 0.8986], ["Zr", 0.7603, 0.3823, 0.8015], ["O", 0.7321, 0.2752, 0.898], ["Zr", 0.0297, 0.0636, 0.5391], ["O", 0.5674, 0.0188, 0.8194], ["O", 0.4808, 0.8914, 0.5336], ["O", 0.2079, 0.6728, 0.6052], ["O", 0.1898, 0.1436, 0.5375], ["Zr", 0.1184, 0.8112, 0.8282], ["O", 0.1202, 0.8175, 0.6826], ["Ta", 0.2633, 0.279, 0.6741], ["O", 0.0359, 0.8584, 0.8857], ["O", 0.8963, 0.4641, 0.7667], ["O", 0.8805, 0.3489, 0.9825], ["O", 0.8032, 0.4046, 0.584], ["O", 0.2909, 0.2775, 0.468], ["Zr", 0.553, 0.2931, 0.7069], ["O", 0.7772, 0.7762, 0.4703], ["Zr", 0.0103, 0.9902, 0.9371]]}, "structure_after_r2scan": {"lattice_angstrom": [[10.88, 0.0, 0.0], [0.0, 10.88, 0.0], [0.0, 0.0, 32.024]], "sites_fractional": [["Si", 0.0212, 0.0315, 0.4307], ["Si", 0.2366, 0.2316, 0.4212], ["Si", 0.9985, 0.4621, 0.4258], ["Si", 0.2758, 0.7829, 0.4317], ["Si", 0.4794, 0.9893, 0.4207], ["Si", 0.7713, 0.2784, 0.4224], ["Si", 0.5271, 0.5132, 0.4233], ["Si", 0.727, 0.7242, 0.4241], ["Si", 0.1292, 0.3697, 0.3784], ["Si", 0.3726, 0.1226, 0.3781], ["Si", 0.1244, 0.8785, 0.3885], ["Si", 0.3729, 0.6277, 0.3881], ["Si", 0.6305, 0.3794, 0.3786], ["Si", 0.8738, 0.1226, 0.3855], ["Si", 0.6244, 0.872, 0.3832], ["Si", 0.8851, 0.6211, 0.3874], ["Si", 0.9968, 0.2453, 0.3393], ["Si", 0.243, 0.9965, 0.3394], ["Si", 0.0022, 0.7515, 0.343], ["Si", 0.2535, 0.5049, 0.3407], ["Si", 0.5014, 0.2511, 0.3389], ["Si", 0.7496, 0.9989, 0.3411], ["Si", 0.4968, 0.7476, 0.3409], ["Si", 0.7594, 0.5055, 0.3394], ["Si", 0.125, 0.125, 0.2973], ["Si", 0.375, 0.375, 0.2973], ["Si", 0.125, 0.625, 0.2973], ["Si", 0.375, 0.875, 0.2973], ["Si", 0.625, 0.125, 0.2973], ["Si", 0.875, 0.375, 0.2973], ["Si", 0.625, 0.625, 0.2973], ["Si", 0.875, 0.875, 0.2973], ["Si", 0.0, 0.0, 0.2548], ["Si", 0.25, 0.25, 0.2548], ["Si", 0.0, 0.5, 0.2548], ["Si", 0.25, 0.75, 0.2548], ["Si", 0.5, 0.0, 0.2548], ["Si", 0.75, 0.25, 0.2548], ["Si", 0.5, 0.5, 0.2548], ["Si", 0.75, 0.75, 0.2548], ["Si", 0.125, 0.375, 0.2123], ["Si", 0.375, 0.125, 0.2123], ["Si", 0.125, 0.875, 0.2123], ["Si", 0.375, 0.625, 0.2123], ["Si", 0.625, 0.375, 0.2123], ["Si", 0.875, 0.125, 0.2123], ["Si", 0.625, 0.875, 0.2123], ["Si", 0.875, 0.625, 0.2123], ["Si", 0.0, 0.25, 0.1699], ["Si", 0.25, 0.0, 0.1699], ["Si", 0.0, 0.75, 0.1699], ["Si", 0.25, 0.5, 0.1699], ["Si", 0.5, 0.25, 0.1699], ["Si", 0.75, 0.0, 0.1699], ["Si", 0.5, 0.75, 0.1699], ["Si", 0.75, 0.5, 0.1699], ["Si", 0.125, 0.125, 0.1274], ["Si", 0.375, 0.375, 0.1274], ["Si", 0.125, 0.625, 0.1274], ["Si", 0.375, 0.875, 0.1274], ["Si", 0.625, 0.125, 0.1274], ["Si", 0.875, 0.375, 0.1274], ["Si", 0.625, 0.625, 0.1274], ["Si", 0.875, 0.875, 0.1274], ["Si", 0.0002, 0.0, 0.0858], ["Si", 0.2497, 0.2506, 0.0829], ["Si", 0.9966, 0.5001, 0.0834], ["Si", 0.2541, 0.7471, 0.084], ["Si", 0.4996, 0.0003, 0.0833], ["Si", 0.7485, 0.2519, 0.0887], ["Si", 0.4997, 0.5015, 0.0833], ["Si", 0.7503, 0.7473, 0.0824], ["Si", 0.1231, 0.3763, 0.0404], ["Si", 0.3699, 0.1226, 0.0385], ["Si", 0.1212, 0.8727, 0.0435], ["Si", 0.38, 0.6254, 0.0374], ["Si", 0.6281, 0.3691, 0.0446], ["Si", 0.8697, 0.1283, 0.0482], ["Si", 0.6312, 0.8792, 0.0398], ["Si", 0.868, 0.6174, 0.0367], ["Si", 0.9782, 0.2552, 0.004], ["Si", 0.2619, 0.9702, 0.9987], ["Si", 0.018, 0.7319, 0.0004], ["Si", 0.2235, 0.5247, 0.9984], ["Si", 0.5302, 0.2235, 0.0031], ["Si", 0.7433, 0.029, 0.0002], ["Si", 0.4858, 0.7803, 0.9972], ["Si", 0.7642, 0.4582, 0.996], ["Zr", 0.836, 0.4339, 0.7011], ["O", 0.5283, 0.2097, 0.7662], ["O", 0.259, 0.4708, 0.9528], ["O", 0.3725, 0.8806, 0.603], ["O", 0.6027, 0.1186, 0.6058], ["Zr", 0.805, 0.7211, 0.5239], ["O", 0.0738, 0.0957, 0.8866], ["O", 0.4554, 0.6931, 0.65], ["Zr", 0.8051, 0.366, 0.521], ["O", 0.518, 0.7493, 0.8451], ["Ta", 0.5542, 0.0265, 0.7495], ["O", 0.9289, 0.5632, 0.9275], ["Zr", 0.2305, 0.377, 0.9014], ["O", 0.2755, 0.7425, 0.8362], ["O", 0.356, 0.111, 0.604], ["O", 0.8665, 0.4589, 0.8486], ["O", 0.9049, 0.2779, 0.6822], ["O", 0.0516, 0.3472, 0.9032], ["O", 0.4389, 0.1524, 0.5297], ["O", 0.9784, 0.8027, 0.9568], ["Zr", 0.7541, 0.0038, 0.6004], ["O", 0.9324, 0.0894, 0.5948], ["Ta", 0.871, 0.9252, 0.7624], ["Zr", 0.5633, 0.3762, 0.9128], ["O", 0.3275, 0.3523, 0.5523], ["O", 0.6451, 0.6758, 0.5634], ["O", 0.8019, 0.5363, 0.5075], ["O", 0.4209, 0.9526, 0.8824], ["O", 0.2209, 0.7418, 0.4771], ["O", 0.1586, 0.9207, 0.5475], ["O", 0.4944, 0.3059, 0.9621], ["O", 0.9243, 0.7797, 0.7347], ["O", 0.5235, 0.8567, 0.7724], ["O", 0.3301, 0.4141, 0.7872], ["O", 0.4076, 0.632, 0.7746], ["Zr", 0.2707, 0.7811, 0.6495], ["O", 0.3734, 0.8763, 0.9874], ["O", 0.4247, 0.474, 0.8831], ["Zr", 0.479, 0.0201, 0.6454], ["O", 0.7318, 0.0231, 0.7515], ["O", 0.6755, 0.009, 0.8912], ["O", 0.4974, 0.4568, 0.5964], ["O", 0.3204, 0.9538, 0.6799], ["O", 0.9871, 0.0192, 0.7206], ["O", 0.7698, 0.8108, 0.793], ["O", 0.5612, 0.9043, 0.6976], ["Ta", 0.0653, 0.6919, 0.7169], ["O", 0.5437, 0.76, 0.9503], ["O", 0.7888, 0.8894, 0.5554], ["O", 0.7546, 0.2127, 0.8181], ["O", 0.9732, 0.9783, 0.8064], ["Zr", 0.3427, 0.2206, 0.7826], ["O", 0.37, 0.0218, 0.7652], ["O", 0.9728, 0.5731, 0.6904], ["O", 0.3875, 0.6706, 0.5546], ["O", 0.6307, 0.1221, 0.9857], ["O", 0.5556, 0.1202, 0.6952], ["Zr", 0.9204, 0.7179, 0.8976], ["O", 0.9781, 0.0102, 0.4796], ["O", 0.7242, 0.6615, 0.6445], ["O", 0.4958, 0.4261, 0.4629], ["O", 0.1971, 0.4055, 0.7117], ["Zr", 0.1654, 0.3487, 0.5118], ["O", 0.1288, 0.1361, 0.4369], ["O", 0.431, 0.2775, 0.6489], ["O", 0.1522, 0.8469, 0.7616], ["O", 0.9834, 0.7169, 0.5344], ["O", 0.6224, 0.6225, 0.4378], ["Zr", 0.189, 0.9928, 0.7251], ["Zr", 0.0808, 0.1442, 0.8234], ["Ta", 0.5034, 0.7863, 0.5704], ["O", 0.4437, 0.4688, 0.7074], ["Ta", 0.6019, 0.7464, 0.674], ["O", 0.127, 0.6359, 0.9878], ["O", 0.7005, 0.4719, 0.949], ["O", 0.3799, 0.8909, 0.4415], ["Zr", 0.3605, 0.5686, 0.8332], ["O", 0.2544, 0.21, 0.8421], ["O", 0.1986, 0.9886, 0.9511], ["Zr", 0.5214, 0.252, 0.4836], ["O", 0.5317, 0.0902, 0.4535], ["O", 0.8121, 0.9989, 0.6585], ["O", 0.7017, 0.3585, 0.739], ["O", 0.6345, 0.6693, 0.7251], ["O", 0.1264, 0.5912, 0.765], ["O", 0.7143, 0.2567, 0.4698], ["O", 0.9794, 0.2691, 0.5238], ["O", 0.1788, 0.5244, 0.5398], ["O", 0.0232, 0.16, 0.9685], ["Zr", 0.3984, 0.895, 0.8213], ["Zr", 0.0287, 0.4936, 0.8125], ["O", 0.0794, 0.4569, 0.4685], ["O", 0.2982, 0.2206, 0.9228], ["Zr", 0.3235, 0.0198, 0.5515], ["Ta", 0.3117, 0.5257, 0.737], ["Zr", 0.3115, 0.5127, 0.5848], ["O", 0.6789, 0.4153, 0.6636], ["O", 0.3533, 0.2398, 0.7192], ["Zr", 0.4778, 0.2626, 0.582], ["O", 0.2481, 0.6544, 0.6993], ["O", 0.1471, 0.1531, 0.6701], ["Ta", 0.6426, 0.1417, 0.8558], ["Zr", 0.8809, 0.3984, 0.9097], ["O", 0.2236, 0.9757, 0.8351], ["O", 0.6261, 0.5237, 0.8107], ["Zr", 0.2697, 0.0692, 0.8942], ["O", 0.7482, 0.7544, 0.8886], ["O", 0.2277, 0.4105, 0.6295], ["O", 0.195, 0.4981, 0.8493], ["O", 0.1713, 0.1387, 0.7665], ["Zr", 0.6199, 0.7015, 0.7876], ["O", 0.8805, 0.373, 0.4379], ["O", 0.6009, 0.8775, 0.6197], ["O", 0.0015, 0.6711, 0.8397], ["O", 0.0272, 0.309, 0.8114], ["O", 0.5086, 0.24, 0.8692], ["Zr", 0.6699, 0.5146, 0.6074], ["Zr", 0.9543, 0.1123, 0.6649], ["O", 0.8291, 0.9965, 0.9599], ["Zr", 0.1585, 0.7208, 0.536], ["O", 0.6163, 0.3065, 0.538], ["Zr", 0.5922, 0.8408, 0.8972], ["Zr", 0.751, 0.3944, 0.8002], ["O", 0.723, 0.2855, 0.8959], ["Zr", 0.0254, 0.0741, 0.5362], ["O", 0.5546, 0.0367, 0.8167], ["O", 0.4779, 0.9026, 0.5312], ["O", 0.2034, 0.6845, 0.6026], ["O", 0.1862, 0.1538, 0.5346], ["Zr", 0.109, 0.8232, 0.8268], ["O", 0.11, 0.829, 0.6788], ["Ta", 0.2561, 0.2927, 0.6711], ["O", 0.03, 0.868, 0.8838], ["O", 0.8879, 0.4748, 0.7653], ["O", 0.8768, 0.3555, 0.9811], ["O", 0.7973, 0.4178, 0.582], ["O", 0.2892, 0.2859, 0.466], ["Zr", 0.5448, 0.3085, 0.7044], ["O", 0.7768, 0.7838, 0.4677], ["Zr", 0.0044, 0.998, 0.9371]]}, "definitions": "The barrier for holes is the channel's valence edge less the insulator's, and that for electrons is the insulator's conduction edge less the channel's. By our own rule, the glass's valence edge passes over one filled level for every 20 anions, which in oxides usually puts it 0.2 to 0.7 eV under the highest, and with nitrogen can put it further. Its conduction edge passes over up to as many empty levels that are spread over fewer than ten atoms.", "run_times": ["r²SCAN and HSE06 on the channel's crystal in our DFT code (8 atoms): 26 s on 16 vCPUs (Intel Xeon).", "melt, quench and vibrations of the glass with PET-MAD, 6 runs (93 atoms): 1,764 to 1,951 s each on 4 vCPUs (AMD EPYC).", "r²SCAN relaxation of the glass in our DFT code, 6 runs (93 atoms): 109 to 373 s each on 16 vCPUs (AMD EPYC, Intel Xeon).", "levels of the glass in our DFT code, once with HSE06 and twice with dielectric-dependent PBE0, 6 runs (93 atoms): 173 to 375 s each on 16 vCPUs (AMD EPYC).", "melt and quench of the insulator on the channel with PET-MAD, 10 runs (228 atoms): 620 to 1,123 s each on 16 vCPUs (AMD EPYC, Intel Xeon).", "r²SCAN relaxation of the stack in our DFT code, 10 runs (228 atoms): 136 to 507 s each on 16 vCPUs (AMD EPYC, Intel Xeon)."]}